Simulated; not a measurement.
{"formula": "AlN", "space_group": "P6_3mc", "property": "barrier to an ion's migration", "of": {"ion": "N", "charge": -3, "mechanism": "vacancy", "path": "the easiest"}, "method": {"name": "r²SCAN in a supercell, on paths from nudged elastic bands in the learned potential PET-MAD", "program": "The DFT code, with UPET 0.3.1 and ASE 3.30 for the paths"}, "notes": ["The barrier is the least energy, above the lowest form of one isolated vacancy, at which the hops that were found join into an endless path. The energy to make the vacancy, its binding to other defects, and zero-point motion are left out.", "The supercell has 72 atoms and repeats every 9.3 Å, with the crystal's lattice held. The vacancy is made by removing N³⁻, against a uniform background charge, so no polaron goes with it. A real vacancy may take a lower charge than that.", "The potential's own values come from structures that the learned potential PET-MAD relaxed and DFT didn't. The potential was trained on r²SCAN, and has no notion of charge.", "The limiting hop is that of DFT's path, and needn't be the one that sets the potential's own barrier.", "Fixed settings of the search for hops, unless a run says otherwise: BFGS relaxes the defect's forms to 0.015 eV/Å or for 150 steps, whichever comes first. A band starts with 5 to 9 images between its ends, and has springs of 1 eV/Å² and the improved tangent. FIRE moves it to 0.3 eV/Å or for 25 steps, and then, with its top image climbing and looser limits for the others, to 0.04 eV/Å or for 80 steps. A band that passes a resting place is split there. A top image that hasn't settled is then moved on its own, by BFGS. A hop is given up if its ends relax to other places, if over 0.12 eV/Å is left on its top image, or if an atom jumps over 2.2 Å between images. In a larger cell BFGS relaxes each form and saddle to 0.01 eV/Å or for 110 steps, with a saddle kept from moving along its band. Any band still running 120 minutes into the search is stopped, and so is any relaxation at 180 minutes.", "Fixed settings of DFT's correction of a hop: it takes up to 10 quasi-Newton steps, which start from the potential's force constants and move no atom over 0.2 Å. They end once the next is predicted to change the energy by under 0.02 eV, or 0.06 after the last that is allowed, and that change is added. A saddle whose first forces reach 0.15 eV/Å (rms) is also tested by a step off it.", "The remaining notes are on the crystal's structure and ground state.", "The gap in r²SCAN is typically 20 to 30% too narrow, by our tests."], "caution": "Some of these results are doubtful; see the notes after them.", "values": {"barrier_eV": 3.04, "path_crosses_the_crystal": "in all three directions", "hops_calculated_in_DFT": [{"between": "two N sites", "length_Å": 3.07, "saddle_above_the_lowest_form_eV": 3.04}, {"between": "two N sites", "length_Å": 3.11, "direction": "along a", "saddle_above_the_lowest_form_eV": 3.36}], "neighbours_of_the_moving_ion": {"at_the_limiting_saddle": "2 Al at 1.74 to 1.83 Å", "nearest_other_atom_there": "Al at 2.59 Å", "nearest_Al_there_had_they_not_moved": "1.38 to 1.70 Å", "nearest_Al_when_it_is_on_its_lattice_site": "4 at 1.89 Å"}, "by_the_learned_potential_alone": {"barrier_without_size_correction_eV": 4.98, "energies_along_the_limiting_hop_without_size_correction_eV": [0.0, 1.2, 3.32, 5.19, 3.91, 1.2, 0.01], "limiting_hop_bows_by_Å": 0.3}}, "structure": {"cell": {"a": 3.107, "c": 4.978}, "sites": [["Al", "2b", "1/3", "2/3", 0], ["N", "2b", "1/3", "2/3", 0.3816]], "relaxed_in": "r²SCAN", "starting_structure": "a measured one from the Crystallography Open Database"}, "ground_state": {"method": "r²SCAN", "program": "dft", "energy_above_hull_meV_per_atom": 0, "magnetic_order": "none"}, "notes_on_the_results": {"notes": ["The barrier isn't corrected for the strain between the defect and its periodic copies, which is often worth 0.1 eV. The potential's correction, from a cell of 216 atoms (13.6 Å), wasn't applied, since the potential is too far from r²SCAN here. By a sum over point charges, the charge's interaction with its copies makes the barrier too high by about 1.2 eV divided by the static permittivity, which wasn't calculated.", "On the potential's vacancy and saddle, r²SCAN found forces of 0.81 eV/Å (rms). Relaxing them in r²SCAN moved atoms by up to 0.57 Å. That took 4 steps for the vacancy and 6 steps for the saddle.", "The saddle that limits the potential's easiest path in the larger cell lies there at 4.31 eV, against 5.19 eV in the supercell. The potential's own barrier is rough, as any over 3 eV is, since a potential learns few cells that are so squeezed.", "In the supercell the potential has 5.19 eV for the saddle that limits its own easiest path, and on the same structures, with no atom moved, a second potential, PET-OMat, has 4.70 eV.", "The search follows a limited number of forms and hops, and can miss a lower path. Of 3 candidate hops, 2 were followed to a saddle.", "The remaining notes are on the crystal's structure and ground state.", "Only estimates put some other structures of this formula higher, so one may still be lower. They rest partly on a stored DFT result in the DFT code's r²SCAN, and partly on structures that a learned potential relaxed, and DFT didn't."]}, "run_times": {"this_property": ["The learned potential PET-MAD, relaxations and nudged elastic bands for a vacancy's hops (71 atoms, at least 2 paths, minima and saddles relaxed again with 215 atoms): 2.3 min on 16 vCPUs (AMD EPYC).", "The learned potential PET-MAD, finite-difference Hessian to precondition DFT's steps, 3 runs (71 atoms): 45 to 56 s each on 4 vCPUs (AMD EPYC), summing to 2.5 min.", "r²SCAN single point, 19 runs (71 atoms, 1 k-point, charged cell): 17 to 48 s each on 4 vCPUs, summing to 11 min.", "Together these used 91 vCPU-minutes."]}}